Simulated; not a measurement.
{"material": "amorphous SiO₂/largely crystalline HfO₂ with an oxide layer of Ta", "family": "dipole layers between amorphous silica and largely crystalline hafnia", "design": {"dopant": "Ta", "codopant": null, "share": 50}, "added_cations_1e14_per_cm2": {"Ta": 7.26}, "method": "Learned potentials made this structure. NEP89 quenched the two films, and PET-MAD relaxed them, and then, with every mass set to 25 u, melted the middle of the stack at 5000 K, held it at 3200 K for 4.5 ps, cooled it to 1400 K in 9 ps and then to 100 K, and relaxed it. r²SCAN at 500 eV (PAW, Γ point, dipole correction) then relaxed it for up to 12 steps, towards 0.12 eV/Å. Atoms tagged 0 stayed where the potentials put them, and those tagged 2 moved as one body. The undoped stacks' and crystalline oxides' values were calculated beforehand in the DFT code, with the same PAW files. A threshold shift is the vacuum step of a blank, which is the same stack with a layer of HfO₂, less this stack's.", "check_against_measurements": "This method missed its check: for six elements, differences between mean shifts were 0.32 V off, where 0.25 was allowed and predicting no change gives 0.44. That supports a large change's direction, and not its size. The other quantities are unchecked.", "limits": "There is no silicon channel, gate metal or fixed charge, and the layer was put at the interface by hand. The potentials have no explicit long-range electrostatics. PET-MAD's energies favour large dipoles more than r²SCAN's do, so it probably exaggerates differences between layers. The slab's free faces can set its gap. The melt's height is fixed by an assumed volume for each oxide, which the added thickness mostly repeats.", "note": "This is one small glass. Its step scatters from glass to glass by 0.6 to 1.2 V, depending on the layer, so only the mean of many is a prediction. A state's shares are as the DFT code divides it among the atoms, and another division would give other shares.", "zero_of_the_shifts": "The blank only adds HfO₂ to HfO₂, which should shift nothing, yet its vacuum step lies 0.26 ± 0.05 V from that of the stack with no layer, for an unknown cause. So the zero of these shifts is unsure by about that much, and those from the blank were mostly more negative than the measured ones. This layer's mean shift is negative from the blank and positive from the stack with no layer, so the calculation doesn't show which way it moves a threshold.", "threshold_shift_of_all_cells_V": {"mean": -0.119, "standard_error": 0.067, "cells": 127, "mean_from_the_stack_with_no_layer": 0.142}, "r2SCAN": {"vacuum_step_hafnia_less_silica_eV": -1.63, "slab_gap_eV": 3.775, "highest_filled_state_shares": {"Si": 0.0, "O": 0.96, "Hf": 0.04, "Ta": 0.0}, "lowest_empty_state_shares": {"Si": 0.0, "O": 0.36, "Hf": 0.07, "Ta": 0.57}, "threshold_shift_V": 0.014, "largest_force_left_eV_per_angstrom": 0.098, "dopants": {"Ta": {"effective_coordination_number": 4.77, "oxygen_bond_angstrom": 1.913, "share_of_its_oxygens_on_Si": 0.21, "share_of_its_oxygens_on_Hf": 0.68}}, "Si_O_Si_bridges": 43, "oxygens_on_one_Si": 10, "O_O_bonds": 0}, "structure_from_the_learned_potentials": {"cell_angstrom": [10.5, 10.5, 30.0], "elements": "Si O Si O O O O O O Si O O O O Si Si O Si O Si O O O O Si O Si Si O O Si O O Si Si Si O O O Si O Si O O O Si Si Si Si O O O O O O O O O O O Si Si O O Si O O Si O O O O Hf O O O O O O O O O O O Hf Hf Hf O Hf O O O O O Hf Hf O O Hf O Hf O O O Hf O O O O Hf Hf O O Hf O O O O Hf Hf O O Hf Hf O O Hf O O Hf O O O Hf Hf O O O Hf O Hf O Hf O O Ta Ta Ta O O O O O O O O O Ta Ta Ta Ta O O O O O O O O O Ta O", "tags": "1110101011001010111000011000011000001001101011011110011011100010000111001111212221121112122211122121222212112221222121112112111221111221122122221111111111111111111111111111", "positions_angstrom": [[6.569, 0.544, 13.157], [0.067, 0.861, 10.362], [3.793, 9.488, 11.309], [9.895, 1.526, 6.287], [6.626, 1.589, 11.942], [2.95, 8.216, 5.565], [1.386, 7.432, 15.305], [3.954, 6.67, 8.99], [9.13, 2.283, 12.009], [10.038, 0.956, 11.884], [7.539, 0.433, 5.519], [5.524, 9.154, 5.49], [0.98, 7.192, 12.084], [8.316, 4.594, 7.931], [7.912, 9.453, 11.391], [4.426, 3.384, 8.813], [3.61, 9.147, 12.886], [7.23, 4.434, 9.124], [2.027, 2.51, 10.45], [0.412, 2.685, 6.83], [1.203, 8.597, 7.476], [1.874, 0.763, 8.455], [1.94, 2.366, 6.414], [7.132, 5.737, 10.084], [8.054, 6.445, 11.202], [10.326, 4.081, 6.265], [7.068, 9.426, 5.96], [8.041, 10.284, 8.56], [0.317, 2.795, 8.459], [5.073, 8.812, 10.437], [3.453, 3.951, 13.715], [9.375, 7.399, 7.511], [2.1, 6.208, 7.06], [9.219, 7.242, 5.893], [4.06, 9.236, 6.22], [2.875, 1.327, 7.265], [5.677, 0.63, 18.916], [3.12, 4.274, 8.485], [8.546, 5.795, 5.568], [7.645, 2.808, 11.653], [6.738, 9.565, 12.498], [1.636, 7.568, 6.287], [8.1, 7.996, 10.807], [5.764, 4.244, 8.46], [7.62, 3.205, 10.092], [3.426, 2.164, 11.174], [8.265, 1.59, 6.396], [4.053, 8.275, 9.245], [0.426, 6.739, 10.597], [4.56, 2.988, 10.372], [7.613, 10.349, 10.081], [0.289, 7.352, 5.36], [3.415, 0.221, 6.221], [9.586, 5.885, 10.985], [2.768, 8.817, 10.173], [9.588, 9.929, 8.224], [7.462, 6.467, 12.717], [3.743, 0.598, 11.172], [9.241, 10.061, 12.107], [7.849, 1.303, 7.974], [10.303, 8.498, 8.274], [2.657, 5.803, 8.534], [1.494, 5.922, 9.694], [7.112, 9.356, 7.592], [8.732, 4.411, 6.387], [4.313, 8.902, 7.771], [8.168, 8.371, 5.359], [1.035, 1.734, 9.444], [7.726, 0.74, 14.263], [0.039, 8.07, 9.794], [4.19, 2.051, 7.91], [7.878, 3.098, 5.894], [4.965, 7.096, 16.794], [2.407, 3.424, 14.869], [0.633, 5.788, 20.938], [9.272, 4.323, 17.993], [0.74, 4.201, 24.64], [3.428, 8.57, 20.481], [4.242, 4.202, 24.64], [0.741, 9.45, 24.641], [9.493, 1.792, 22.631], [4.096, 5.42, 17.535], [2.481, 0.379, 15.128], [7.742, 9.449, 24.64], [9.478, 7.567, 20.636], [8.604, 0.817, 15.956], [2.605, 3.846, 16.951], [4.243, 9.45, 24.64], [2.257, 2.136, 20.543], [5.992, 9.767, 22.821], [5.99, 1.794, 22.631], [9.493, 9.767, 22.82], [9.754, 0.875, 18.514], [9.763, 2.663, 15.396], [9.542, 4.556, 16.068], [2.491, 8.3, 24.211], [4.238, 7.01, 24.578], [2.649, 3.594, 18.975], [9.493, 3.05, 24.213], [8.282, 8.671, 19.496], [4.242, 5.635, 23.11], [7.744, 4.2, 24.641], [7.744, 7.008, 24.581], [4.243, 1.76, 24.587], [6.107, 1.92, 20.53], [2.491, 4.519, 22.822], [4.671, 8.654, 18.154], [4.212, 2.983, 20.835], [9.493, 4.514, 22.818], [5.992, 3.05, 24.214], [9.493, 8.299, 24.212], [7.682, 0.598, 20.993], [0.742, 7.008, 24.585], [4.243, 0.388, 23.115], [2.486, 7.046, 22.627], [3.855, 5.833, 20.813], [0.743, 1.759, 24.586], [1.009, 8.907, 17.604], [9.473, 1.425, 20.461], [0.918, 0.394, 17.665], [2.494, 1.797, 22.632], [2.645, 0.606, 18.941], [9.486, 4.509, 19.916], [2.492, 3.052, 24.215], [0.412, 3.045, 20.34], [0.834, 0.668, 21.002], [4.372, 4.474, 19.446], [5.993, 4.517, 22.822], [5.993, 7.043, 22.629], [1.037, 1.787, 14.801], [5.038, 0.244, 16.28], [7.327, 2.079, 16.792], [8.132, 9.497, 16.763], [7.743, 0.385, 23.113], [0.741, 5.637, 23.111], [0.81, 8.363, 20.706], [5.861, 3.2, 18.907], [7.742, 1.758, 24.583], [0.743, 0.387, 23.114], [8.184, 3.018, 20.352], [7.744, 5.634, 23.111], [9.495, 7.042, 22.629], [5.992, 8.3, 24.211], [2.493, 9.771, 22.823], [10.417, 5.261, 14.17], [6.615, 5.275, 13.983], [1.244, 6.395, 13.762], [3.96, 9.934, 14.7], [1.074, 5.174, 16.681], [6.785, 6.952, 17.679], [0.041, 0.27, 15.831], [7.228, 3.977, 12.644], [5.122, 0.656, 13.802], [0.693, 1.141, 12.986], [8.276, 5.87, 20.79], [9.897, 6.886, 18.741], [1.487, 2.198, 16.938], [4.099, 9.902, 19.393], [8.321, 7.93, 17.746], [5.599, 1.711, 17.273], [0.792, 7.098, 17.208], [3.903, 8.332, 15.627], [2.06, 6.724, 18.676], [9.477, 6.906, 16.419], [2.786, 5.405, 13.353], [4.456, 0.47, 21.002], [7.738, 4.755, 15.325], [4.966, 4.236, 14.097], [5.812, 6.62, 15.056], [4.343, 2.898, 16.66], [2.194, 7.088, 20.532], [3.311, 2.776, 12.647]]}, "structure_after_r2SCAN": {"cell_angstrom": [10.5, 10.5, 30.0], "elements": "Si O Si O O O O O O Si O O O O Si Si O Si O Si O O O O Si O Si Si O O Si O O Si Si Si O O O Si O Si O O O Si Si Si Si O O O O O O O O O O O Si Si O O Si O O Si O O O O Hf O O O O O O O O O O O Hf Hf Hf O Hf O O O O O Hf Hf O O Hf O Hf O O O Hf O O O O Hf Hf O O Hf O O O O Hf Hf O O Hf Hf O O Hf O O Hf O O O Hf Hf O O O Hf O Hf O Hf O O Ta Ta Ta O O O O O O O O O Ta Ta Ta Ta O O O O O O O O O Ta O", "tags": "1110101011001010111000011000011000001001101011011110011011100010000111001111212221121112122211122121222212112221222121112112111221111221122122221111111111111111111111111111", "positions_angstrom": [[6.64, 0.487, 13.174], [0.103, 0.817, 10.356], [3.855, 9.435, 11.31], [9.895, 1.526, 6.287], [6.668, 1.532, 11.959], [2.95, 8.216, 5.565], [1.542, 7.196, 15.354], [3.954, 6.67, 8.99], [9.176, 2.208, 11.99], [10.09, 0.885, 11.883], [7.539, 0.433, 5.519], [5.524, 9.154, 5.49], [1.016, 7.121, 12.108], [8.316, 4.594, 7.931], [7.954, 9.396, 11.388], [4.426, 3.384, 8.813], [3.726, 9.05, 12.883], [7.238, 4.393, 9.125], [2.048, 2.467, 10.471], [0.412, 2.685, 6.83], [1.203, 8.597, 7.476], [1.874, 0.763, 8.455], [1.94, 2.366, 6.414], [7.148, 5.66, 10.132], [8.085, 6.384, 11.225], [10.326, 4.081, 6.265], [7.068, 9.426, 5.96], [8.041, 10.284, 8.56], [0.317, 2.795, 8.459], [5.117, 8.781, 10.41], [3.548, 3.823, 13.736], [9.375, 7.399, 7.511], [2.1, 6.208, 7.06], [9.219, 7.242, 5.893], [4.06, 9.236, 6.22], [2.875, 1.327, 7.265], [5.77, 0.402, 18.965], [3.12, 4.274, 8.485], [8.546, 5.795, 5.568], [7.695, 2.729, 11.615], [6.794, 9.51, 12.509], [1.636, 7.568, 6.287], [8.106, 7.932, 10.818], [5.764, 4.244, 8.46], [7.63, 3.133, 10.058], [3.458, 2.104, 11.166], [8.265, 1.59, 6.396], [4.067, 8.268, 9.239], [0.445, 6.726, 10.61], [4.569, 2.962, 10.366], [7.645, 10.307, 10.091], [0.289, 7.352, 5.36], [3.415, 0.221, 6.221], [9.617, 5.847, 10.98], [2.797, 8.794, 10.193], [9.588, 9.929, 8.224], [7.536, 6.4, 12.76], [3.797, 0.544, 11.175], [9.296, 9.985, 12.097], [7.849, 1.303, 7.974], [10.303, 8.498, 8.274], [2.657, 5.803, 8.534], [1.508, 5.914, 9.699], [7.112, 9.356, 7.592], [8.732, 4.411, 6.387], [4.313, 8.902, 7.771], [8.168, 8.371, 5.359], [1.04, 1.73, 9.445], [7.822, 0.66, 14.26], [0.047, 8.054, 9.797], [4.19, 2.051, 7.91], [7.878, 3.098, 5.894], [5.08, 6.898, 16.853], [2.547, 3.276, 14.917], [0.741, 5.542, 20.984], [9.382, 4.099, 18.009], [0.849, 3.929, 24.702], [3.55, 8.316, 20.535], [4.35, 3.93, 24.702], [0.85, 9.178, 24.702], [9.602, 1.52, 22.693], [4.22, 5.214, 17.608], [2.599, 0.179, 15.136], [7.85, 9.177, 24.702], [9.606, 7.297, 20.688], [8.734, 0.661, 15.94], [2.742, 3.64, 17.007], [4.351, 9.178, 24.702], [2.369, 1.884, 20.6], [6.101, 9.495, 22.882], [6.099, 1.522, 22.693], [9.601, 9.495, 22.882], [9.916, 0.642, 18.573], [9.916, 2.486, 15.438], [9.653, 4.381, 16.085], [2.599, 8.028, 24.273], [4.347, 6.738, 24.64], [2.771, 3.337, 19.027], [9.601, 2.778, 24.275], [8.444, 8.452, 19.547], [4.351, 5.363, 23.172], [7.852, 3.929, 24.703], [7.853, 6.736, 24.643], [4.352, 1.488, 24.649], [6.22, 1.659, 20.595], [2.6, 4.247, 22.884], [4.736, 8.45, 18.175], [4.321, 2.742, 20.911], [9.601, 4.242, 22.88], [6.101, 2.778, 24.276], [9.601, 8.027, 24.274], [7.793, 0.346, 21.053], [0.85, 6.736, 24.646], [4.352, 0.116, 23.177], [2.595, 6.774, 22.689], [3.956, 5.577, 20.88], [0.851, 1.487, 24.648], [1.113, 8.691, 17.606], [9.592, 1.162, 20.515], [1.044, 0.178, 17.665], [2.602, 1.525, 22.694], [2.743, 0.362, 18.997], [9.59, 4.242, 19.937], [2.6, 2.78, 24.277], [0.525, 2.793, 20.38], [0.946, 0.422, 21.07], [4.483, 4.224, 19.514], [6.102, 4.246, 22.884], [6.101, 6.771, 22.69], [1.186, 1.617, 14.818], [5.19, 0.064, 16.305], [7.486, 1.865, 16.884], [8.311, 9.335, 16.787], [7.852, 0.113, 23.175], [0.85, 5.365, 23.173], [0.924, 8.112, 20.812], [5.979, 2.956, 18.991], [7.85, 1.486, 24.644], [0.852, 0.115, 23.176], [8.304, 2.755, 20.385], [7.853, 5.362, 23.173], [9.604, 6.771, 22.691], [6.1, 8.028, 24.272], [2.602, 9.499, 22.885], [10.546, 5.088, 14.186], [6.726, 5.145, 13.989], [1.333, 6.255, 13.758], [4.104, 9.77, 14.716], [1.192, 4.944, 16.738], [6.918, 6.832, 17.695], [0.17, 0.103, 15.835], [7.305, 3.918, 12.593], [5.206, 0.577, 13.85], [0.741, 1.053, 12.999], [8.403, 5.602, 20.834], [10.029, 6.671, 18.778], [1.666, 1.969, 16.961], [4.197, 9.672, 19.45], [8.48, 7.763, 17.773], [5.742, 1.512, 17.333], [0.928, 6.864, 17.252], [4.084, 8.159, 15.63], [2.179, 6.521, 18.736], [9.606, 6.69, 16.459], [2.866, 5.259, 13.336], [4.56, 0.219, 21.065], [7.862, 4.544, 15.296], [5.065, 4.116, 14.104], [5.953, 6.442, 15.129], [4.505, 2.715, 16.717], [2.311, 6.846, 20.604], [3.375, 2.662, 12.663]]}, "run_times": ["melt and quench of 2 cells with the learned potential PET-MAD, 64 runs (172 atoms): 2,169 to 5,211 s each on 4 vCPUs (AMD EPYC, Intel Xeon).", "r²SCAN relaxation, 128 runs (172 atoms): 123 to 933 s each on 16 vCPUs (AMD EPYC, Intel Xeon).", "HSE06 single point, 4 runs (172 atoms): 501 to 856 s each on 16 vCPUs (AMD EPYC, Intel Xeon)."]}